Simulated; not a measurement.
{"material": "amorphous SiO₂/largely crystalline HfO₂ with an oxide layer of 75% Na and 25% Ta", "family": "dipole layers between amorphous silica and largely crystalline hafnia", "design": {"dopant": "Na", "codopant": "Ta", "share": 25}, "added_cations_1e14_per_cm2": {"Na": 5.44, "Ta": 1.81}, "method": "Learned potentials made this structure. NEP89 quenched the two films, and PET-MAD relaxed them, and then, with every mass set to 25 u, melted the middle of the stack at 5000 K, held it at 3200 K for 4.5 ps, cooled it to 1400 K in 9 ps and then to 100 K, and relaxed it. r²SCAN at 500 eV (PAW, Γ point, dipole correction) then relaxed it for up to 12 steps, towards 0.12 eV/Å. Atoms tagged 0 stayed where the potentials put them, and those tagged 2 moved as one body. The undoped stacks' and crystalline oxides' values were calculated beforehand in the DFT code, with the same PAW files. A threshold shift is the vacuum step of a blank, which is the same stack with a layer of HfO₂, less this stack's.", "check_against_measurements": "This method missed its check: for six elements, differences between mean shifts were 0.32 V off, where 0.25 was allowed and predicting no change gives 0.44. That supports a large change's direction, and not its size. The other quantities are unchecked. No measured shift was compared for Na.", "limits": "There is no silicon channel, gate metal or fixed charge, and the layer was put at the interface by hand. The potentials have no explicit long-range electrostatics. PET-MAD's energies favour large dipoles more than r²SCAN's do, so it probably exaggerates differences between layers. The slab's free faces can set its gap. The melt's height is fixed by an assumed volume for each oxide, which the added thickness mostly repeats.", "note": "This is one small glass. Its step scatters from glass to glass by 0.6 to 1.2 V, depending on the layer, so only the mean of many is a prediction. A state's shares are as the DFT code divides it among the atoms, and another division would give other shares.", "zero_of_the_shifts": "The blank only adds HfO₂ to HfO₂, which should shift nothing, yet its vacuum step lies 0.26 ± 0.05 V from that of the stack with no layer, for an unknown cause. So the zero of these shifts is unsure by about that much, and those from the blank were mostly more negative than the measured ones.", "threshold_shift_of_all_cells_V": {"mean": -1.334, "standard_error": 0.088, "cells": 127, "mean_from_the_stack_with_no_layer": -1.066}, "r2SCAN": {"vacuum_step_hafnia_less_silica_eV": -2.739, "slab_gap_eV": 2.188, "highest_filled_state_shares": {"O": 0.94, "Si": 0.05, "Hf": 0.0, "Na": 0.01, "Ta": 0.0}, "lowest_empty_state_shares": {"O": 0.39, "Si": 0.0, "Hf": 0.61, "Na": 0.0, "Ta": 0.0}, "threshold_shift_V": 1.37, "largest_force_left_eV_per_angstrom": 0.403, "dopants": {"Na": {"effective_coordination_number": 3.99, "oxygen_bond_angstrom": 2.38, "share_of_its_oxygens_on_Si": 0.57, "share_of_its_oxygens_on_Hf": 0.43}, "Ta": {"effective_coordination_number": 4.85, "oxygen_bond_angstrom": 1.901, "share_of_its_oxygens_on_Si": 0.56, "share_of_its_oxygens_on_Hf": 0.22}}, "Si_O_Si_bridges": 42, "oxygens_on_one_Si": 12, "O_O_bonds": 0}, "structure_from_the_learned_potentials": {"cell_angstrom": [10.5, 10.5, 29.0], "elements": "O O Si O O O O Si Si O O Si O O O Si O O Si Si Si O O Si O O O Si O O Si Si O O O O O Si Si O O O Si Si O O Si O O Si O O O O O O O O O Si O Si Si O O O O Si Si O O Si Hf O O O Hf Hf O O O Hf O Hf O Hf Hf O O Hf Hf O O O O Hf O O O O Hf Hf O Hf Hf O O O O O O O O O Hf Hf Hf Hf O O O O O Hf O O Hf O O O O Hf O O O Hf Hf O O O Hf O O O Na O O Na Ta O Na Na Ta O O O Na O O Na", "tags": "1000101110101100011011011111001100111011010100010001010111100101000010001122121211112122222221222112121221121122111212221221111111121222112212211111111111111111", "positions_angstrom": [[9.388, 3.078, 10.23], [0.514, 7.755, 8.222], [7.578, 5.099, 6.261], [5.448, 2.96, 7.615], [9.91, 0.892, 11.541], [6.96, 9.418, 6.044], [10.202, 8.835, 11.264], [6.225, 1.354, 12.453], [2.502, 0.654, 9.567], [1.35, 4.02, 5.676], [1.077, 10.206, 13.223], [0.034, 3.964, 6.661], [1.188, 1.605, 9.618], [2.716, 0.294, 11.127], [3.249, 5.728, 5.907], [6.077, 6.374, 8.515], [7.47, 6.648, 5.687], [9.792, 6.442, 9.879], [10.097, 1.688, 10.081], [3.808, 7.034, 6.671], [3.293, 6.042, 14.006], [6.871, 2.749, 12.748], [5.039, 7.69, 5.842], [7.6, 9.502, 14.175], [0.7, 6.651, 12.043], [6.525, 0.893, 10.905], [10.405, 3.928, 14.053], [7.028, 7.523, 11.012], [6.71, 7.757, 7.948], [0.316, 5.029, 7.852], [6.366, 10.168, 9.853], [4.386, 8.606, 11.429], [4.504, 6.445, 8.045], [2.979, 3.756, 7.748], [7.64, 9.86, 15.746], [3.135, 3.744, 17.797], [8.351, 7.062, 11.852], [4.164, 3.02, 8.572], [9.874, 7.247, 11.279], [6.642, 0.09, 13.455], [4.05, 3.232, 5.424], [1.843, 5.9, 9.821], [5.555, 2.891, 6.009], [10.216, 10.036, 12.352], [9.461, 0.794, 8.855], [3.743, 1.508, 8.98], [9.966, 0.881, 7.325], [7.385, 8.944, 10.277], [0.534, 10.145, 7.013], [2.902, 4.169, 6.157], [2.411, 9.718, 8.752], [6.538, 6.299, 10.048], [6.595, 4.036, 5.497], [2.555, 7.373, 14.514], [0.008, 2.388, 7.049], [5.678, 7.717, 11.871], [4.897, 9.484, 10.139], [3.022, 5.613, 12.434], [3.08, 7.758, 11.004], [0.559, 6.25, 8.863], [9.084, 4.483, 6.095], [5.985, 7.149, 15.08], [1.488, 8.949, 7.666], [4.7, 3.792, 9.851], [8.576, 0.774, 6.515], [6.12, 1.372, 5.834], [6.996, 5.216, 7.796], [7.029, 0.372, 6.77], [2.162, 6.468, 11.312], [2.605, 8.134, 6.781], [6.599, 0.377, 8.394], [6.583, 7.89, 6.323], [1.938, 2.157, 18.01], [2.998, 7.773, 17.755], [6.494, 5.644, 23.568], [1.575, 0.396, 21.762], [4.299, 3.951, 19.346], [2.686, 9.143, 22.044], [5.596, 2.115, 19.784], [9.352, 3.895, 21.563], [4.014, 9.323, 12.817], [3.135, 8.762, 15.748], [1.306, 9.162, 16.415], [9.538, 4.137, 19.44], [4.052, 2.146, 23.532], [1.648, 9.367, 18.337], [0.1, 0.393, 23.149], [4.105, 0.397, 21.568], [9.301, 2.146, 23.523], [2.689, 2.146, 22.053], [7.936, 5.644, 22.04], [9.299, 5.649, 23.519], [6.496, 9.139, 23.568], [3.052, 2.104, 19.863], [1.243, 2.144, 23.576], [5.351, 0.391, 23.153], [4.103, 3.893, 21.569], [0.561, 0.627, 18.466], [2.955, 9.198, 19.966], [6.822, 3.892, 21.761], [4.106, 7.403, 19.422], [5.349, 7.391, 23.146], [0.625, 3.232, 18.96], [5.35, 3.892, 23.154], [7.938, 2.143, 22.046], [10.314, 5.92, 18.828], [3.039, 5.641, 19.912], [1.572, 3.894, 21.763], [5.268, 8.305, 16.067], [8.068, 9.21, 19.927], [9.35, 7.393, 21.557], [6.822, 0.393, 21.759], [8.195, 0.44, 17.961], [5.381, 5.922, 18.967], [6.988, 2.173, 18.364], [0.097, 3.894, 23.152], [6.858, 9.386, 17.56], [2.686, 5.646, 22.046], [1.242, 5.647, 23.57], [9.354, 0.398, 21.561], [7.989, 5.629, 19.9], [4.1, 7.392, 21.562], [6.495, 2.14, 23.572], [4.428, 0.41, 19.402], [5.804, 3.745, 17.841], [8.423, 2.139, 19.897], [9.416, 0.229, 19.504], [5.727, 0.685, 17.631], [2.741, 4.78, 14.877], [7.768, 7.515, 17.91], [2.147, 2.267, 13.239], [0.097, 7.394, 23.144], [0.008, 8.834, 19.338], [1.569, 7.394, 21.752], [4.052, 9.142, 23.518], [7.936, 9.143, 22.038], [6.974, 5.458, 17.829], [5.383, 9.032, 19.031], [6.82, 7.393, 21.751], [1.244, 9.141, 23.568], [9.102, 7.373, 19.442], [9.301, 9.145, 23.514], [4.051, 5.647, 23.524], [3.08, 0.342, 17.895], [10.439, 0.1, 15.406], [6.68, 6.009, 15.981], [7.038, 7.968, 14.146], [8.936, 3.453, 12.395], [1.481, 3.348, 14.578], [3.284, 0.049, 14.916], [7.099, 3.296, 9.628], [4.758, 3.856, 11.995], [2.943, 0.446, 13.001], [4.615, 1.486, 12.798], [4.879, 6.311, 14.21], [9.089, 9.688, 13.524], [5.294, 1.079, 15.288], [8.3, 3.84, 17.867], [1.223, 2.258, 16.085], [1.801, 5.591, 17.851]]}, "structure_after_r2SCAN": {"cell_angstrom": [10.5, 10.5, 29.0], "elements": "O O Si O O O O Si Si O O Si O O O Si O O Si Si Si O O Si O O O Si O O Si Si O O O O O Si Si O O O Si Si O O Si O O Si O O O O O O O O O Si O Si Si O O O O Si Si O O Si Hf O O O Hf Hf O O O Hf O Hf O Hf Hf O O Hf Hf O O O O Hf O O O O Hf Hf O Hf Hf O O O O O O O O O Hf Hf Hf Hf O O O O O Hf O O Hf O O O O Hf O O O Hf Hf O O O Hf O O O Na O O Na Ta O Na Na Ta O O O Na O O Na", "tags": "1000101110101100011011011111001100111011010100010001010111100101000010001122121211112122222221222112121221121122111212221221111111121222112212211111111111111111", "positions_angstrom": [[9.43, 3.131, 10.148], [0.514, 7.755, 8.222], [7.578, 5.099, 6.261], [5.448, 2.96, 7.615], [9.971, 0.974, 11.52], [6.96, 9.418, 6.044], [10.113, 8.894, 11.37], [6.227, 1.701, 12.335], [2.496, 0.666, 9.532], [1.35, 4.02, 5.676], [1.152, 10.27, 13.21], [0.034, 3.964, 6.661], [1.195, 1.621, 9.562], [2.722, 0.346, 11.1], [3.249, 5.728, 5.907], [6.077, 6.374, 8.515], [7.47, 6.648, 5.687], [9.797, 6.484, 9.9], [10.117, 1.73, 10.042], [3.808, 7.034, 6.671], [3.394, 6.248, 13.969], [6.829, 3.145, 12.33], [5.039, 7.69, 5.842], [7.622, 9.98, 14.22], [0.681, 6.723, 12.051], [6.56, 0.932, 10.925], [10.46, 4.254, 13.975], [6.988, 7.559, 11.016], [6.71, 7.757, 7.948], [0.316, 5.029, 7.852], [6.371, 10.221, 9.869], [4.349, 8.729, 11.438], [4.504, 6.445, 8.045], [2.979, 3.756, 7.748], [7.594, 10.264, 15.825], [3.394, 4.551, 17.767], [8.304, 7.068, 11.86], [4.164, 3.02, 8.572], [9.836, 7.299, 11.299], [6.8, 0.714, 13.566], [4.05, 3.232, 5.424], [1.854, 5.974, 9.834], [5.555, 2.891, 6.009], [10.256, 10.15, 12.385], [9.461, 0.794, 8.855], [3.743, 1.508, 8.98], [9.966, 0.881, 7.325], [7.362, 8.971, 10.294], [0.534, 10.145, 7.013], [2.902, 4.169, 6.157], [2.411, 9.718, 8.752], [6.52, 6.305, 10.062], [6.595, 4.036, 5.497], [2.549, 7.488, 14.555], [0.008, 2.388, 7.049], [5.592, 7.73, 11.818], [4.891, 9.574, 10.147], [3.081, 5.815, 12.403], [2.991, 7.948, 11.025], [0.559, 6.25, 8.863], [9.084, 4.483, 6.095], [5.948, 7.612, 14.95], [1.488, 8.949, 7.666], [4.695, 3.809, 9.833], [8.576, 0.774, 6.515], [6.12, 1.372, 5.834], [6.996, 5.216, 7.796], [7.029, 0.372, 6.77], [2.139, 6.608, 11.304], [2.605, 8.134, 6.781], [6.599, 0.377, 8.394], [6.583, 7.89, 6.323], [2.193, 2.969, 17.951], [3.146, 8.493, 17.771], [6.751, 6.48, 23.548], [1.832, 1.232, 21.742], [4.541, 4.766, 19.322], [2.943, 9.979, 22.024], [5.839, 2.931, 19.782], [9.609, 4.73, 21.544], [4.063, 9.476, 12.842], [3.063, 9.054, 15.626], [1.334, 9.715, 16.484], [9.779, 4.958, 19.416], [4.308, 2.982, 23.513], [1.895, 10.178, 18.29], [0.356, 1.228, 23.13], [4.362, 1.232, 21.548], [9.557, 2.981, 23.504], [2.946, 2.981, 22.033], [8.193, 6.479, 22.021], [9.556, 6.484, 23.5], [6.752, 9.975, 23.549], [3.287, 2.928, 19.836], [1.5, 2.98, 23.556], [5.607, 1.226, 23.133], [4.359, 4.729, 21.549], [0.907, 1.468, 18.615], [3.21, 10.023, 19.942], [7.078, 4.727, 21.742], [4.322, 8.199, 19.39], [5.606, 8.226, 23.127], [0.845, 4.096, 18.808], [5.607, 4.728, 23.134], [8.194, 2.978, 22.026], [10.61, 6.739, 18.886], [3.282, 6.445, 19.91], [1.829, 4.73, 21.743], [5.032, 8.626, 15.829], [8.284, 10.075, 19.825], [9.606, 8.228, 21.537], [7.079, 1.228, 21.739], [8.563, 1.314, 17.875], [5.624, 6.752, 18.943], [7.227, 3.007, 18.354], [0.354, 4.729, 23.132], [7.271, 10.209, 17.804], [2.943, 6.481, 22.027], [1.498, 6.482, 23.55], [9.61, 1.233, 21.542], [8.261, 6.462, 19.91], [4.357, 8.227, 21.543], [6.751, 2.976, 23.553], [4.657, 1.218, 19.365], [6.047, 4.56, 17.87], [8.667, 2.972, 19.884], [9.707, 1.093, 19.482], [6.034, 1.444, 17.708], [2.937, 4.921, 14.783], [8.06, 8.261, 17.911], [2.034, 2.369, 13.202], [0.354, 8.229, 23.124], [0.254, 9.692, 19.353], [1.826, 8.23, 21.732], [4.309, 9.977, 23.499], [8.193, 9.978, 22.019], [7.204, 6.283, 17.78], [5.624, 9.8, 19.017], [7.077, 8.229, 21.731], [1.5, 9.976, 23.549], [9.406, 8.173, 19.421], [9.558, 9.98, 23.494], [4.307, 6.482, 23.504], [3.34, 1.157, 17.846], [10.65, 0.592, 15.243], [6.843, 6.68, 15.927], [6.938, 8.516, 14.012], [8.999, 3.781, 12.235], [1.543, 3.642, 14.446], [3.293, 0.353, 14.864], [7.112, 3.267, 9.645], [5.204, 4.701, 11.703], [2.997, 0.654, 12.933], [4.624, 1.694, 12.726], [4.981, 6.546, 14.143], [9.136, 10.018, 13.618], [5.301, 1.292, 15.334], [8.54, 4.694, 17.854], [1.378, 2.754, 16.087], [2.006, 6.331, 17.846]]}, "run_times": ["melt and quench of 2 cells with the learned potential PET-MAD, 64 runs (160 atoms): 1,994 to 6,026 s each on 4 vCPUs (AMD EPYC, Intel Xeon).", "r²SCAN relaxation, 127 runs (160 atoms): 106 to 1,113 s each on 16 vCPUs (AMD EPYC, Intel Xeon).", "HSE06 single point, 4 runs (160 atoms): 590 to 739 s each on 16 vCPUs (AMD EPYC, Intel Xeon)."]}